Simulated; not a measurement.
{"film": "amorphous In–Si–Zn oxide (In:Si:Zn = 3:1:2)", "defect": "a proton", "series": "Protons in whole cells of amorphous oxides, from film to film", "method": "Plane-wave PAW DFT in our DFT code, at the one k-point (¼, ¼, ¼) and at the film's own fixed lattice. r²SCAN found the structures, with the middle of a smooth cutoff at 330 eV in the searches and then at 540 eV. HSE06, DD-PBE0 and HISS are single points at those structures, at 510 eV. DD-PBE0 has 1/ε∞ = 0.282 of exact exchange, by the film's calculated ε∞, and HISS is a double range-separated hybrid. An even number of electrons was relaxed without spin, and then tested for a lower magnetic state in r²SCAN, but not in the hybrids. \"HSE06, relaxed\" has each structure converged again in HSE06. The search alone was at the k-point (½, ½, ½). A site is named by the metals about its O in the perfect film. The proton was relaxed from three starts on every O, and from more on the lower ones, with no anneal of the film. The hydride was relaxed in holes throughout the cell, and again about the lowest. A minimum or a hop wasn't kept if its atoms that move over 0.5 Å are 20 or more, and form a chain across the cell, and so join their own images. A glass can relax for good when it's disturbed. So at low or limiting minima the defect was undone and the film relaxed, and any gain of over 0.05 eV was added back there, and at each minimum that is nearer to that film than to the first. That test can miss a gain, so a low site may still owe some of its depth to one. It can also find a gain that a form hadn't taken, which puts that form too high. At −1, H was also searched throughout the cell as a hydroxyl beside two electrons that metals trap, mostly by drawing two metals together as the O between them made way, or by making room for a lone pair on any Sn, Sb or Ge. That search was at (¼, ¼, ¼), and passed over any form whose undoing left the glass itself lower. Each such form has its own correction for images. It had no hops, so how fast it arises is unknown. Hops between those minima were then tried in rounds, the likeliest to carry the flow first, by nudged elastic bands or from guessed saddles, and each saddle was converged and relaxed down both sides. It gets the lesser of their gains, and lies no lower than either. A converged elastic band also joins its own ends, at its top, and a low one that failed to was run longer, with twice the images. A band can step over a narrow saddle or a gain, or pass through a minimum or a hop that spans the cell, and so may join its ends too low. The search paired only minima whose O lie within 3.5 Å in the perfect film, and tried at most two hops between two O. But the film can shift two O together, so a last stage also allowed pairs whose O lie further apart, and any hop that was guessed to be low. It tried those that were likely to lower the way across, in up to six rounds. The long-range barrier is the top of the lowest way that was found from a site to its own periodic image, over the cell's lowest site, without the zero-point energy. The diffusivity D is that of one defect in equilibrium on the whole periodic network, as the mean of three axes. The search aims at the lowest way in any direction, so D is often that of one channel, which repeats from cell to cell. Rates are from harmonic transition-state theory with quantum modes and no thermal expansion, times Skodje and Truhlar's tunnelling factor for a parabolic barrier. A prefactor is one saddle's rate divided by exp(−barrier/kT), so it includes the zero-point energy, which the barrier leaves out. Every method's rate has r²SCAN's prefactor, in which any other mode within 15 cm⁻¹ of zero counts as 15. The modes are the whole cell's, at the search's settings. A site's share of the time includes its vibrations' free energy, and a rate from the lowest site counts only for that site's share. Only the sites and saddles that matter most were converged at 540 eV, and have their own hybrids and modes. The rest keep the search's energies, moved as those moved on average, though a hybrid can reorder them by a few tenths of an eV. A step's free energy is never taken as lower than that of either end. Where unconverged minima more than halved D in that way, the weightiest were converged too. A missed hop would make D too low, and a missed deeper site too high. A real film also has rarer and deeper sites than one cell, and other defects that trap, so fewer defects should move more slowly there. A formation energy has the Fermi level at the same method's conduction edge, with the atoms at rest, counts O from ½O₂ and H from ½H₂, and has Kumagai and Oba's correction for a charge's images, as the mean over the cell's converged structures at that charge. The level is the Fermi level at which the lowest forms that were found at the two charges tie, wherever they lie in the cell. It's counted from that edge, so one in the gap is negative. D at the edge is for the Fermi level at the conduction edge, if the proton freely becomes the cell's lowest hydride or, where that was searched, its lowest hydroxyl beside two trapped electrons, which are assumed not to move. It counts H's own three modes in each. A hydride can in fact hop, which may raise it by several decades where the (+1/−1) level is in the gap, while a lower form at −1 would lower it. A metal counts as bonded to O and to H within 2.65 and 2.45 Å for In, 2.15 and 1.95 Å for Si and 2.5 and 2.25 Å for Zn. A bond to O is broken or made if it passes that by 0.15 Å on both sides.", "film's_making": "The film is modelled by 6 cubic and periodic cells of 145 atoms, with no surface and no hydrogen of their own. They're fully oxidised (In at +3, Si at +4, Zn at +2), so no cation dopes them, and they have no carriers. A learned potential cooled each from a melt, at 30 K/ps from 1,900 to 700 K, at no pressure. Its cations began mixed at random, and cells so small can't show whether they would separate. r²SCAN relaxed the cells to zero pressure, though a cube keeps a shear stress, mostly of 1 to 2 GPa, and aged them: it put a vacancy (neutral, and +2) or a proton at each O, or a hydride beside each metal atom, relaxed, undid that and relaxed again, and kept forms that were over 0.04 eV lower with no O–O or metal–metal bond. A wider search can still find lower ones. A sputtered or ALD film isn't made so, and its structure may differ.", "known_errors": "The following tests are of the same methods in amorphous In–Ga–Zn oxides, and not in this film. In six cells of different compositions, r²SCAN's search went on with more starts at every O and about 70% more hops, but within its limits on which minima it pairs. That moved the barrier by at most 0.04 eV (3%), and D at 300 °C by at most 0.4 of a decade. An anneal by a learned potential, of 32 ps at up to 900 K, then led to a deeper site in two, by 0.12 and 0.18 eV (9 and 15% of the barrier, and about a decade in D), or in all six, by up to 0.5, if changes that span the cell count. In 14 cells the lowest site and the two weightiest saddles were converged again in a cell eight times as large, in r²SCAN at the lower cutoff and with no new search. The heights of 27 saddles moved by 0.12 eV (root mean square; 9% of the mean barrier), and by up to 0.3, while 1 didn't converge. None of those cells was of lowered density. Some of a site's depth in a hybrid may be a gain of the film's that r²SCAN lacks. The remaining tests were of single hops in such films. At the full cutoff and with opposite finite differences, 12 hops' r²SCAN prefactors moved by 0.08 of a decade (root mean square; 20%), but the harmonic approximation itself wasn't tested. At the same structures, 31 r²SCAN barriers differed in VASP by 0.05 eV (root mean square; 6%). Against the RPA at the same structures, 36 barriers of defects with H were on average 12% lower in r²SCAN, and 7 to 8% in HSE06 and DD-PBE0, while HISS's scattered by 12%. For 24 of bare vacancies, the root mean square difference was 5% in HSE06 and DD-PBE0, 10% in r²SCAN and 14% in HISS.", "lab_check": "Nothing that this method gives for defects in this film has been checked against measurements. Against six measured amorphous oxides with Sn or Mg, HSE06's gaps were on average 31% too narrow, and HISS's and DD-PBE0's 12 and 15% off (root mean squares). What follows is of the same method in oxides of In, Ga and Zn alone. For H⁺ in crystalline In₂O₃, HSE06's diffusivity at 450 °C was 6 times the measured one, within our bar of 30 times, but its activation energy was 44% (0.21 eV) too high, which misses our bar of 25%. In amorphous InGaZnO₄, HSE06's diffusivity (a geometric mean of eight cells) was off from four measured ones by a factor of 12 (from the logarithms' root mean square), within the bar of 30, being about 12 times too low at 100 °C and 19 times too high at 400. Its activation energy was 54% (0.44 eV) over the slope through those four, which misses the bar of 25%, and the other methods' were 46 to 68% over. The search was widened after the first comparison, in which HSE06 had a factor of 14 and 61%. The four are from one study, by way of a later paper's figure, of films rich in H whose ratio we took to be 1:1:1, and don't lie on one line: deuterium's slope up to 200 °C is 0.89 eV, and H's from 300 °C is 1.29. In crystalline ZnO, where we set no bar as measured slopes disagree, HSE06's diffusivity at 300 °C was about 85 times two measured ones, which traps may lower. Models of films' anneals and transistors' drift that were built on like calculations have missed their tests against measurements.", "cell": {"name": "cell 6", "atoms": "In30 Si10 Zn20 O85", "side_Å": 12.18, "film's_density_g/cm³": 5.81, "defects_per_cm³": "6e+20"}, "search": "387 relaxations and 362 tried hops (2 of them in the last stage) gave 301 minima and 263 saddles that were kept. Of those, 7 sites and 14 tops were converged at 540 eV and kept, which in r²SCAN at 300 °C have 90% of the defect's time and 75% of the resistance. The main ones are given.", "lowest_sites": [{"site": "O 85 (InZn2)", "hydrogen": [{"nearest_O_Å": 0.978, "next_O_Å": 1.73, "between_those_O_Å": 2.69, "nearest_O's_metals": "Zn at 1.90 Å (5 O), In at 2.09 Å (6 O)", "Bader_charge_e": 0.61}], "film's_change": {"furthest_move": "Zn by 1.56 Å", "move_over_0.5_Å": "2 Zn, 2 In and 7 O", "bonds_broken": "2 In–O and 5 Zn–O", "bonds_made": "4 In–O and 2 Zn–O"}, "over_the_lowest_eV": {"r²SCAN": 0.0, "HSE06": 0.0, "DD-PBE0": 0.0, "HISS": 0.0, "HSE06, relaxed": 0.0}, "share_of_the_defect's_time_in_r²SCAN": {"100 °C": "21%", "400 °C": "10%"}}, {"site": "O 85 (InZn2)", "hydrogen": [{"nearest_O_Å": 0.98, "next_O_Å": 1.73, "between_those_O_Å": 2.67, "nearest_O's_metals": "Zn at 1.91 Å (5 O), In at 2.04 Å (5 O)", "Bader_charge_e": 0.62}], "film's_change": {"furthest_move": "Zn by 1.52 Å", "move_over_0.5_Å": "1 Zn, 1 In and 5 O", "bonds_broken": "2 In–O and 2 Zn–O", "bonds_made": "3 In–O and 2 Zn–O"}, "over_the_lowest_eV": {"r²SCAN": 0.01, "HSE06": 0.02, "DD-PBE0": 0.03, "HISS": 0.07, "HSE06, relaxed": 0.03}, "share_of_the_defect's_time_in_r²SCAN": {"100 °C": "6%", "400 °C": "3%"}}, {"site": "O 85 (InZn2)", "hydrogen": [{"nearest_O_Å": 0.967, "next_O_Å": 2.38, "between_those_O_Å": 2.91, "nearest_O's_metals": "Zn at 2.00 Å (4 O), Zn at 2.05 Å (5 O), In at 2.27 Å (5 O)", "Bader_charge_e": 0.58}], "film's_change": {"furthest_move": "O by 1.12 Å", "move_over_0.5_Å": "4 O", "bonds_broken": "4 In–O and 2 Zn–O", "bonds_made": "3 In–O and 1 Zn–O"}, "over_the_lowest_eV": {"r²SCAN": 0.06, "HSE06": 0.17, "DD-PBE0": 0.2, "HISS": 0.3, "HSE06, relaxed": 0.16}, "share_of_the_defect's_time_in_r²SCAN": {"100 °C": "30%", "400 °C": "20%"}}, {"site": "O 141 (In4)", "hydrogen": [{"nearest_O_Å": 0.967, "next_O_Å": 2.48, "between_those_O_Å": 3.12, "nearest_O's_metals": "In at 2.22 Å (6 O), In at 2.33 Å (6 O), In at 2.59 Å (6 O)", "Bader_charge_e": 0.57}], "film's_change": {"furthest_move": "O by 0.80 Å", "move_over_0.5_Å": "3 O", "bonds_broken": "3 In–O and 2 Zn–O", "bonds_made": "1 In–O"}, "over_the_lowest_eV": {"r²SCAN": 0.08, "HSE06": 0.08, "DD-PBE0": 0.09, "HISS": 0.11, "HSE06, relaxed": 0.08}, "share_of_the_defect's_time_in_r²SCAN": {"100 °C": "29%", "400 °C": "32%"}}], "lowest_way_across_in_r²SCAN": {"steps": 14, "sites": "O 72 (InSiZn), O 73 (In3), O 126 (In2Zn), O 60 (In2Zn2), O 91 (InZn3), O 105 (In3Zn), O 72 (InSiZn)"}, "limiting_steps": [{"step": "the proton moves to another O", "top": "a saddle", "sites": ["In3Zn", "In2Zn"], "H_moves_Å": 1.17, "film's_change": {"furthest_move": "O by 0.49 Å", "bonds_broken": "1 In–O", "bonds_made": "1 Zn–O"}, "hydrogen": [{"nearest_O_Å": 1.229, "next_O_Å": 1.27, "between_those_O_Å": 2.5, "nearest_O's_metals": "Zn at 2.07 Å (4 O), In at 2.23 Å (5 O), In at 2.29 Å (5 O)", "Bader_charge_e": 0.61}], "atoms_within_3.5_Å_of_the_moving_H_xyz": "H 0.00 0.00 0.00; O -0.57 -0.49 0.97; O 0.51 0.53 -1.03; Zn 0.21 1.22 1.86; O 1.20 -2.07 -0.57; O -0.54 2.45 0.59; In -0.85 -2.46 -0.02; Zn -2.31 1.52 0.01; In -0.72 -0.33 -2.69; In 2.34 -0.25 -1.58; O -1.78 -1.78 -1.68; In 0.00 2.67 -1.48; O 1.68 0.23 2.55; O -1.81 1.53 -2.00; In 2.26 -2.05 1.33; In -0.99 -1.54 2.96", "imaginary_wavenumber_cm⁻¹": 1126, "over_the_lowest_site_eV": {"r²SCAN": 1.22, "HSE06": 1.3, "DD-PBE0": 1.35, "HISS": 1.49, "HSE06, relaxed": 1.32}, "prefactor_from_r²SCAN's_lowest_site_THz": {"100 °C": 12000.0, "200 °C": 3600.0, "300 °C": 1700.0, "400 °C": 1100.0}, "share_of_the_network's_resistance_in_r²SCAN": {"100 °C": "34%", "400 °C": "9%"}}, {"step": "the proton moves to another O", "top": "a saddle", "sites": ["In3", "In2Zn2"], "H_moves_Å": 1.58, "film's_change": {"furthest_move": "O by 0.42 Å", "bonds_broken": "1 In–O", "bonds_made": "1 In–O"}, "hydrogen": [{"nearest_O_Å": 1.217, "next_O_Å": 1.31, "between_those_O_Å": 2.51, "nearest_O's_metals": "Zn at 2.08 Å (5 O), In at 2.12 Å (5 O), Zn at 2.15 Å (4 O)", "Bader_charge_e": 0.6}], "atoms_within_3.5_Å_of_the_moving_H_xyz": "H 0.00 0.00 0.00; O 0.33 -0.63 -0.99; O -0.08 0.63 1.14; In 2.06 0.71 0.55; O 1.23 1.99 -0.92; In -1.07 -2.19 -0.68; Zn 0.74 0.64 -2.58; O 1.82 -1.10 1.78; O -2.75 -1.09 -0.26; O 0.19 -2.89 0.84; In -0.06 -0.54 2.97; Zn 2.09 -1.62 -1.72; O -2.10 2.45 -0.12; In -1.02 2.51 1.84; Si 1.77 -2.60 1.14; O 3.26 -0.18 -1.07", "imaginary_wavenumber_cm⁻¹": 1191, "over_the_lowest_site_eV": {"r²SCAN": 1.12, "HSE06": 1.19, "DD-PBE0": 1.24, "HISS": 1.44, "HSE06, relaxed": 1.18}, "prefactor_from_r²SCAN's_lowest_site_THz": {"100 °C": 6400.0, "200 °C": 1700.0, "300 °C": 740.0, "400 °C": 440.0}, "share_of_the_network's_resistance_in_r²SCAN": {"100 °C": "16%", "400 °C": "33%"}}, {"step": "the proton moves to another O", "top": "a saddle", "sites": ["In2Zn", "In3Zn"], "H_moves_Å": 1.16, "film's_change": {"furthest_move": "In by 0.25 Å"}, "hydrogen": [{"nearest_O_Å": 1.222, "next_O_Å": 1.28, "between_those_O_Å": 2.5, "nearest_O's_metals": "Zn at 2.07 Å (4 O), In at 2.21 Å (5 O), In at 2.31 Å (5 O)", "Bader_charge_e": 0.6}], "atoms_within_3.5_Å_of_the_moving_H_xyz": "H 0.00 0.00 0.00; O -0.57 -0.48 0.97; O 0.51 0.54 -1.04; Zn 0.21 1.22 1.86; O 1.21 -2.06 -0.57; O -0.56 2.44 0.59; In -0.84 -2.45 -0.01; Zn -2.32 1.50 0.01; In -0.72 -0.36 -2.69; In 2.35 -0.23 -1.59; O -1.77 -1.83 -1.69; O 1.68 0.23 2.55; In -0.04 2.69 -1.49; O -1.82 1.47 -2.00; In 2.28 -2.03 1.32; In -1.00 -1.54 2.98", "imaginary_wavenumber_cm⁻¹": 1120, "over_the_lowest_site_eV": {"r²SCAN": 1.22, "HSE06": 1.32, "DD-PBE0": 1.37, "HISS": 1.52, "HSE06, relaxed": 1.33}, "prefactor_from_r²SCAN's_lowest_site_THz": {"100 °C": 14000.0, "200 °C": 4400.0, "300 °C": 2200.0, "400 °C": 1400.0}, "share_of_the_network's_resistance_in_r²SCAN": {"100 °C": "10%", "400 °C": "8%"}}, {"step": "the proton moves to another O, with its O–H bond whole at the top", "top": "a saddle", "sites": ["In2Zn", "In3"], "H_moves_Å": 0.71, "film's_change": {"furthest_move": "O by 1.14 Å", "move_over_0.5_Å": "3 O and 1 In", "bonds_broken": "2 In–O and 1 Zn–O", "bonds_made": "1 In–O"}, "hydrogen": [{"nearest_O_Å": 1.03, "next_O_Å": 1.58, "between_those_O_Å": 2.48, "nearest_O's_metals": "In at 2.09 Å (5 O), In at 2.13 Å (6 O), In at 2.26 Å (5 O)", "Bader_charge_e": 0.62}], "atoms_within_3.5_Å_of_the_moving_H_xyz": "H 0.00 0.00 0.00; O 0.98 -0.01 0.30; O -0.95 0.35 -1.21; In 1.09 0.26 -1.94; In 1.03 1.56 1.68; In 1.42 -2.05 0.72; O -1.16 2.01 1.29; O -0.63 -2.52 0.69; O -1.02 -0.46 2.46; Zn -2.41 -0.91 -1.14; In -1.14 2.44 -0.82; O 1.33 -1.87 -1.72; O 1.19 2.33 -1.31; Si -1.64 -1.77 1.74; O -2.90 -1.26 0.78", "imaginary_wavenumber_cm⁻¹": 70, "over_the_lowest_site_eV": {"r²SCAN": 1.11, "HSE06": 1.15, "DD-PBE0": 1.2, "HISS": 1.35, "HSE06, relaxed": 1.14}, "prefactor_from_r²SCAN's_lowest_site_THz": {"100 °C": 25.0, "200 °C": 17.0, "300 °C": 13.0, "400 °C": 11.0}, "share_of_the_network's_resistance_in_r²SCAN": {"100 °C": "2%", "400 °C": "4%"}, "sets_the_barrier_in": ["HSE06"]}, {"step": "the proton turns on its O", "top": "a saddle", "sites": ["InSiZn"], "H_moves_Å": 2.16, "film's_change": {"furthest_move": "O by 1.10 Å", "move_over_0.5_Å": "4 O", "bonds_made": "2 In–O and 1 Zn–O"}, "hydrogen": [{"nearest_O_Å": 0.974, "next_O_Å": 2.29, "between_those_O_Å": 2.93, "nearest_O's_metals": "Si at 1.68 Å (4 O), Zn at 2.12 Å (5 O)", "Bader_charge_e": 0.6}], "atoms_within_3.5_Å_of_the_moving_H_xyz": "H 0.00 0.00 0.00; O 0.49 0.64 -0.55; Si 0.01 2.17 -0.09; Zn 0.91 -1.06 -1.76; O 0.06 -2.26 -0.35; O 0.88 -0.60 2.28; O 0.18 2.06 1.50; O -2.19 -0.64 -1.28; O -2.03 -0.20 1.77; In 2.60 -0.02 1.18; O -1.53 2.37 -0.48; In -0.31 -2.21 1.80; In -2.83 0.73 0.07; O 2.67 -0.99 -0.79; In -0.78 0.98 3.02; O 0.56 0.03 -3.44; O 1.13 3.29 -0.41", "imaginary_wavenumber_cm⁻¹": 50, "over_the_lowest_site_eV": {"r²SCAN": 1.15, "HSE06": 1.16, "DD-PBE0": 1.19, "HISS": 1.29, "HSE06, relaxed": 1.16}, "prefactor_from_r²SCAN's_lowest_site_THz": {"100 °C": 37.0, "200 °C": 31.0, "300 °C": 28.0, "400 °C": 27.0}, "share_of_the_network's_resistance_in_r²SCAN": {"100 °C": "0%", "400 °C": "1%"}, "sets_the_barrier_in": ["DD-PBE0", "HISS"]}, {"step": "the proton turns on its O", "top": "a saddle", "sites": ["InSiZn"], "H_moves_Å": 2.28, "film's_change": {"furthest_move": "O by 0.79 Å", "move_over_0.5_Å": "2 O", "bonds_made": "1 Zn–O"}, "hydrogen": [{"nearest_O_Å": 0.974, "next_O_Å": 2.28, "between_those_O_Å": 2.53, "nearest_O's_metals": "Si at 1.69 Å (4 O), In at 2.51 Å (5 O)", "Bader_charge_e": 0.58}], "atoms_within_3.5_Å_of_the_moving_H_xyz": "H 0.00 0.00 0.00; O -0.20 0.58 -0.75; Si -1.14 -0.51 -1.65; O -1.72 -1.42 -0.45; O 0.72 0.44 2.28; In 0.63 2.11 1.06; O 2.00 -1.37 -0.45; Zn 1.44 -1.30 1.59; O -0.14 -1.26 -2.67; O -2.04 0.75 2.16; O 2.38 1.98 -0.15; O 0.05 -2.53 1.90; In 1.90 -0.64 -2.56; O -1.00 3.17 0.57; O -2.31 0.24 -2.50; In -3.24 -0.60 1.11; Zn -2.61 1.93 -1.28", "imaginary_wavenumber_cm⁻¹": 256, "over_the_lowest_site_eV": {"r²SCAN": 1.12, "HSE06": 1.12, "DD-PBE0": 1.14, "HISS": 1.23, "HSE06, relaxed": 1.09}, "prefactor_from_r²SCAN's_lowest_site_THz": {"100 °C": 37.0, "200 °C": 33.0, "300 °C": 31.0, "400 °C": 30.0}, "share_of_the_network's_resistance_in_r²SCAN": {"100 °C": "0%", "400 °C": "0%"}, "sets_the_barrier_in": ["r²SCAN"]}, {"step": "the proton moves to another O", "top": "a saddle", "sites": ["In2Zn2", "InZn3"], "H_moves_Å": 1.24, "film's_change": {"furthest_move": "Zn by 0.89 Å", "move_over_0.5_Å": "1 Zn and 1 O", "bonds_broken": "1 Zn–O", "bonds_made": "2 Zn–O"}, "hydrogen": [{"nearest_O_Å": 1.202, "next_O_Å": 1.25, "between_those_O_Å": 2.45, "nearest_O's_metals": "Zn at 1.98 Å (4 O), Zn at 2.19 Å (4 O), In at 2.26 Å (6 O), In at 2.55 Å (6 O)", "Bader_charge_e": 0.59}], "atoms_within_3.5_Å_of_the_moving_H_xyz": "H 0.00 0.00 0.00; O 1.19 0.09 0.12; O -1.26 -0.03 -0.01; Zn 0.64 0.21 -2.00; Zn 0.77 1.48 1.47; Zn -1.20 -1.48 1.22; Zn -1.97 1.76 0.39; O 0.96 -1.64 -2.01; O -0.10 1.95 -1.96; O 0.41 -2.72 0.74; In 2.12 -1.94 -0.22; O -0.65 2.79 1.25; In -3.00 -1.01 -1.30; O -2.17 0.51 -2.62", "imaginary_wavenumber_cm⁻¹": 890, "over_the_lowest_site_eV": {"r²SCAN": 1.07, "HSE06": 1.14, "DD-PBE0": 1.18, "HISS": 1.3, "HSE06, relaxed": 1.15}, "prefactor_from_r²SCAN's_lowest_site_THz": {"100 °C": 7300.0, "200 °C": 2400.0, "300 °C": 1200.0, "400 °C": 800.0}, "share_of_the_network's_resistance_in_r²SCAN": {"100 °C": "0%", "400 °C": "0%"}, "sets_the_barrier_in": ["HSE06, relaxed"]}], "long-range_barrier_eV": {"r²SCAN": 1.12, "HSE06": 1.15, "DD-PBE0": 1.19, "HISS": 1.29, "HSE06, relaxed": 1.15}, "its_range_across_methods": {"eV": 0.17, "percent_of_their_mean": 15}, "that_barrier_plus_the_lowest_site's_formation_energy_eV": {"r²SCAN": 0.11, "HSE06": 0.29, "DD-PBE0": 0.72, "HISS": 0.66, "HSE06, relaxed": 0.34}, "level_(+1/−1)_between_the_lowest_forms,_with_H⁻_alone_at_−1,_from_the_conduction_edge_eV": {"r²SCAN": 0.85, "HSE06": 0.69, "DD-PBE0": 0.26, "HISS": 0.32, "HSE06, relaxed": 0.65}, "that_level_with_the_lower_of_H⁻_and_a_hydroxyl_beside_two_trapped_electrons_eV": {"r²SCAN": 0.52, "HSE06": 0.3, "DD-PBE0": -0.12, "HISS": -0.04, "HSE06, relaxed": 0.26}, "methods_agree_on_that_one's_sign": false, "diffusivity": {"100 °C": {"log10_of_D_in_cm²/s": {"r²SCAN": -15.3, "HSE06": -16.1, "DD-PBE0": -16.5, "HISS": -18.0, "HSE06, relaxed": -16.1}, "range_in_decades": 2.7, "log10_of_D_at_the_edge": {"r²SCAN": -15.3, "HSE06": -16.1, "DD-PBE0": -19.7, "HISS": -19.1, "HSE06, relaxed": -16.1}, "proton's_over_deuteron's_in_r²SCAN": 3.1}, "200 °C": {"log10_of_D_in_cm²/s": {"r²SCAN": -12.5, "DD-PBE0": -13.4, "HISS": -14.6}, "range_in_decades": 2.1, "log10_of_D_at_the_edge": {"r²SCAN": -12.5, "DD-PBE0": -15.7, "HISS": -15.2}, "proton's_over_deuteron's_in_r²SCAN": 2.5}, "300 °C": {"log10_of_D_in_cm²/s": {"r²SCAN": -10.7, "HSE06": -11.2, "DD-PBE0": -11.4, "HISS": -12.4, "HSE06, relaxed": -11.1}, "range_in_decades": 1.6, "log10_of_D_at_the_edge": {"r²SCAN": -10.7, "HSE06": -11.2, "HSE06, relaxed": -11.1}, "proton's_over_deuteron's_in_r²SCAN": 2.1}, "400 °C": {"log10_of_D_in_cm²/s": {"r²SCAN": -9.5, "HSE06": -9.8, "DD-PBE0": -10.1, "HISS": -10.8, "HSE06, relaxed": -9.8}, "range_in_decades": 1.4, "log10_of_D_at_the_edge": {"r²SCAN": -9.5, "HSE06": -9.8, "DD-PBE0": -11.2, "HISS": -11.1, "HSE06, relaxed": -9.8}, "proton's_over_deuteron's_in_r²SCAN": 1.9}}, "Arrhenius_fit_of_D": {"activation_energy_eV": {"r²SCAN": 0.96, "HSE06": 1.04, "DD-PBE0": 1.08, "HISS": 1.19, "HSE06, relaxed": 1.06}, "log10_of_D0_in_cm²/s": {"r²SCAN": -2.3, "HSE06": -2.1, "DD-PBE0": -2.0, "HISS": -1.9, "HSE06, relaxed": -1.8}}, "notes": ["The defect was undone at 78 minima of charge +1, and the film gained under 0.05 eV at each."], "run_times": ["rough r²SCAN relaxations of a search, in our DFT code, 84 runs (145 atoms): 33 to 525 s each on 4 vCPUs (AMD EPYC, Intel Xeon).", "rough r²SCAN searches for saddles, from guesses or nudged elastic bands, with their descents, in our DFT code, 361 runs (146 atoms): 70 to 3,523 s each on 4 vCPUs (AMD EPYC, Intel Xeon).", "rough r²SCAN nudged elastic bands with twice the images, and their saddles and descents, in our DFT code, 4 runs (146 atoms): 473 to 2,029 s each on 8 vCPUs (Intel Xeon).", "r²SCAN relaxation and single point, in our DFT code, 7 runs (146 atoms): 137 to 256 s each on 8 vCPUs (AMD EPYC, Intel Xeon).", "single points in HSE06, DD-PBE0, HISS, with the search for lower states, in our DFT code, 21 runs (146 atoms): 35 to 61 s each on one H100.", "HSE06 relaxation and single point, in our DFT code, 7 runs (146 atoms): 22 to 25 s each on one H100.", "the whole cell's rough r²SCAN force constants, by finite differences, in our DFT code, 21 runs (146 atoms): 92 to 145 s each on one H100.", "r²SCAN saddle search and single point, in our DFT code, 14 runs (146 atoms): 154 to 1,057 s each on 8 vCPUs (AMD EPYC, Intel Xeon).", "HSE06 saddle search and single point, in our DFT code, 14 runs (146 atoms): 25 to 57 s each on one H100.", "the molecule H₂ in each method, in our DFT code (2 atoms): 59 s on one H200."]}